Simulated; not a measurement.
{"formula": "K3HgBr5", "space_group": "I4/mcm", "property": "electric field gradients and quadrupole couplings", "method": {"name": "r²SCAN+rVV10", "program": "dft", "known_error": "These runs use's own PAW data, which differ from the ground state's."}, "notes": ["The gradients are for atoms at rest. Vzz is the tensor's principal value of largest size. A coupling is the size of eQVzz/h, for the isotope's tabulated quadrupole moment Q (Stone, IAEA, INDC(NDS)-0833, 2021). A site's number counts its element's sites in the structure's order.", "Spin–orbit coupling is left out, which can move the gradients at and beside Hg. In our tests it moved some heavy elements' by next to nothing, and Bi's in Bi₂Se₃ by over half.", "We haven't compared a gradient at Hg with measurement, so the known error doesn't cover it.", "The remaining notes are on the crystal's structure and ground state.", "The gap of a halide in r²SCAN+rVV10 is typically 25 to 35% too narrow, by our tests."], "values": {"sites": {"K1": {"Vzz_1e21_V_per_m2": -0.33, "asymmetry": 0.0, "isotope": "39K", "quadrupole_coupling_size_MHz": 0.487, "highest_NQR_line_MHz": 0.243}, "K2": {"Vzz_1e21_V_per_m2": -1.85, "asymmetry": 0.44, "isotope": "39K", "quadrupole_coupling_size_MHz": 2.7, "highest_NQR_line_MHz": 1.39}, "Hg": {"Vzz_1e21_V_per_m2": -7.6, "asymmetry": 0.0, "Vzz_axis": "along c", "isotope": "201Hg", "quadrupole_coupling_size_MHz": 71.2, "highest_NQR_line_MHz": 35.6}, "Br1": {"Vzz_1e21_V_per_m2": -1.15, "asymmetry": 0.0, "isotope": "79Br", "quadrupole_coupling_size_MHz": 8.59, "highest_NQR_line_MHz": 4.29}, "Br2": {"Vzz_1e21_V_per_m2": 27.9, "asymmetry": 0.1, "isotope": "79Br", "quadrupole_coupling_size_MHz": 209, "highest_NQR_line_MHz": 104}}}, "structure": {"cell": {"a": 8.622, "c": 15.704}, "sites": [["K", "4a", 0, 0, 0.25], ["K", "8h", 0.1502, 0.6502, 0], ["Hg", "4b", 0, 0.5, 0.25], ["Br", "4c", 0, 0, 0], ["Br", "16l", 0.1649, 0.6649, 0.3564]], "relaxed_in": "r²SCAN+rVV10", "starting_structure": "a calculated one from the Alexandria database"}, "ground_state": {"method": "r²SCAN+rVV10", "program": "dft", "energy_above_hull_meV_per_atom": 41, "magnetic_order": "none"}, "run_times": {"this_property": ["r²SCAN+rVV10 single point with electric field gradients (18 atoms, 75 k-points): 37 s on 4 vCPUs (Intel Xeon)."]}}